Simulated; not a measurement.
{"material": "amorphous Si₉₀Zr₁₀ oxynitride with 67% N", "family": "silicate glasses and oxynitrides", "design": {"base": "Si", "second": "Zr", "second_percent": 10, "third": null, "third_percent": 0, "fourth": null, "fourth_percent": 0, "nitrogen": 67}, "nominal_atomic_percent": {"N": 40.18, "O": 19.79, "Si": 36.03, "Zr": 4.0}, "method": "One cell of this glass, which learned potentials quenched from the melt and DFT then relaxed. One cell's values scatter about the glass's. Springs kept the hot anions from pairing. So fast a quench leaves more disorder than a real glass has, and the composition may really crystallise or unmix. VASP then calculated the cells in r²SCAN+rVV10 at one k-point, without spin. A cell counts as relaxed if no force is over 0.15 eV/Å. A learned potential proposes how the ions follow a strain or a field, and directions in which it slides are pinned. That can leave one cell's modulus a fifth too high. The moduli are Voigt's averages, an upper bound. Neighbours are counted within 1.32 times the cation's usual distance to its three nearest anions, and their means are over the cations. The mean bond length averages each kind of bond's median. The formation energy is from the elements' crystals and molecules, whose runs had their own cutoff and k-meshes, with no correction. The electrons' responses are plain r²SCAN's. The spectrum is of independent electrons on a finer mesh, with the empty bands raised by HSE06's shift. Tauc's line is fitted where α is 30,000 to 200,000 per cm, and no gap is given where it ends well below the cells' lowest transitions. The index is at 633 nm, from ε∞ in a finite field, with that spectrum's dispersion.", "check_against_measurements": {"summary": "Against measurements on dense films and bulk glasses of oxides and oxynitrides, this method's mean error, and its root-mean-square error in a change, were: density 1% low and 5% (45 cases); Young's modulus 18% low and 21% (29 cases); index 1% high and 3% (34 cases); dielectric constant κ 3% low and 37% (76 cases); Tauc gap 13% low and 23% (31 cases, and 1 with no value). Over amorphous materials of all sorts, they were 1% high and 2% for 50 bond lengths, and 1% high and 13% for 53 coordination numbers. No formation energy or thermal conductivity was compared.", "properties": {"density": {"bar": "met", "least_change_taken_as_resolved": "12%"}, "Young's modulus": {"bar": "missed, with an error in a change of 21% (23% among films), against a bar of 11% and 64% for predicting no change", "least_change_taken_as_resolved": "26%"}, "refractive index": {"bar": "missed, with an error in a change of 4.1% among films, against a bar of 3.5% and 19% for predicting no change", "least_change_taken_as_resolved": "7%"}, "dielectric constant κ": {"bar": "missed, with an error in a change of 37% (45% among films), against a bar of 15% and 90% for predicting no change", "least_change_taken_as_resolved": "45%"}, "Tauc gap": {"bar": "missed, with an error in a change of 23%, against a bar of 9% and 39% for predicting no change", "least_change_taken_as_resolved": "26%"}, "mean bond length": {"bar": "missed, with an error in a change of 2.7% among films, against a bar of 2% and 22% for predicting no change", "least_change_taken_as_resolved": "4%"}, "mean coordination number": {"bar": "missed, with an error in a change of 13% (15% among films), against a bar of 10% and 69% for predicting no change", "least_change_taken_as_resolved": "17%"}}}, "atoms_in_the_cell": {"N": 40, "O": 20, "Si": 36, "Zr": 4}, "density_g_per_cm3": 3.258, "youngs_modulus_gpa": 206.119, "mean_coordination": 4.25, "mean_bond_length_angstrom": 1.779, "formation_energy_ev_per_atom": -1.716, "static_dielectric_constant": 8.303, "refractive_index": 1.975, "tauc_gap_ev": 3.54, "bulk_modulus_gpa": 149.995, "shear_modulus_gpa": 81.087, "electronic_dielectric_constant": 3.775, "hse06_gap_between_levels_at_gamma_ev": 2.699, "failures": [], "structure_from_the_learned_potential": {"cubic_cell_side_angstrom": 10.481, "positions_angstrom": {"N": [[0.52, 8.649, 2.367], [3.58, 4.866, 4.559], [9.584, 10.429, 3.248], [7.323, 8.353, 5.846], [1.282, 8.316, 7.521], [4.122, 1.374, 8.12], [1.775, 3.335, 6.753], [10.197, 2.091, 1.023], [2.71, 6.97, 2.629], [2.887, 7.437, 5.368], [1.823, 0.81, 2.825], [6.323, 2.41, 8.562], [2.672, 5.644, 7.29], [6.335, 10.164, 7.34], [4.629, 1.721, 3.433], [9.088, 4.106, 2.748], [0.375, 5.842, 1.602], [5.515, 10.346, 9.931], [9.192, 6.314, 9.649], [3.72, 9.396, 3.539], [8.382, 3.24, 10.456], [1.289, 7.304, 10.324], [5.371, 6.908, 3.327], [1.243, 9.655, 5.032], [6.497, 3.527, 4.426], [8.506, 3.966, 7.883], [0.915, 5.532, 4.272], [9.331, 10.026, 6.824], [7.102, 8.083, 8.959], [0.172, 5.379, 7.262], [7.575, 5.969, 4.208], [10.15, 1.838, 8.493], [0.529, 4.317, 9.583], [8.119, 8.165, 3.189], [7.149, 6.614, 1.056], [8.752, 8.822, 0.64], [9.917, 7.523, 5.444], [9.106, 2.395, 4.869], [4.7, 4.139, 6.837], [7.177, 0.553, 4.75]], "O": [[5.79, 6.535, 6.984], [1.246, 3.398, 2.763], [6.061, 4.298, 1.639], [4.528, 8.378, 1.126], [3.857, 0.345, 1.266], [6.481, 4.893, 9.451], [3.73, 9.832, 6.205], [0.204, 9.803, 9.295], [4.639, 6.013, 0.022], [2.78, 9.445, 9.796], [8.144, 0.186, 9.188], [5.199, 1.628, 6.005], [4.641, 2.542, 0.102], [2.117, 2.21, 0.44], [3.055, 4.15, 9.191], [3.815, 7.657, 8.145], [8.264, 6.447, 7.198], [3.308, 4.229, 1.45], [7.822, 1.809, 2.499], [9.254, 4.722, 5.399]], "Si": [[9.611, 0.226, 8.481], [0.163, 8.918, 6.239], [10.399, 5.885, 5.621], [7.585, 10.018, 6.123], [9.162, 5.503, 8.137], [8.338, 7.512, 4.74], [2.494, 6.212, 4.15], [5.983, 1.816, 4.513], [7.02, 6.912, 2.746], [8.12, 7.526, 10.367], [9.254, 9.001, 2.182], [8.742, 2.836, 1.6], [2.885, 9.121, 5.004], [0.757, 10.037, 3.396], [3.21, 3.335, 0.119], [7.448, 3.561, 9.098], [1.39, 8.704, 9.271], [8.56, 1.134, 3.851], [8.276, 3.95, 4.276], [10.043, 2.818, 9.902], [5.181, 1.487, 9.49], [6.073, 5.446, 0.503], [1.208, 2.07, 1.804], [4.153, 7.909, 2.639], [1.545, 4.518, 8.103], [3.549, 0.485, 2.827], [0.199, 5.883, 10.381], [5.109, 2.638, 7.382], [6.814, 9.774, 8.982], [1.299, 7.316, 1.644], [4.119, 9.645, 0.214], [3.082, 4.297, 6.181], [7.085, 7.501, 7.338], [4.761, 0.251, 6.991], [2.63, 7.34, 7.08], [0.249, 4.695, 2.845]], "Zr": [[10.033, 3.002, 6.658], [4.491, 5.776, 8.544], [4.586, 3.744, 2.836], [5.697, 5.598, 5.142]]}}, "structure_relaxed_by_dft": {"cubic_cell_side_angstrom": 10.477, "positions_angstrom": {"N": [[0.525, 8.649, 2.356], [3.576, 4.864, 4.558], [9.581, 10.424, 3.247], [7.322, 8.351, 5.845], [1.294, 8.323, 7.518], [4.116, 1.376, 8.12], [1.762, 3.336, 6.739], [10.189, 2.093, 1.024], [2.719, 6.965, 2.622], [2.883, 7.434, 5.363], [1.823, 0.808, 2.822], [6.309, 2.424, 8.566], [2.669, 5.641, 7.288], [6.328, 10.161, 7.344], [4.623, 1.725, 3.431], [9.084, 4.101, 2.747], [0.391, 5.834, 1.598], [5.52, 10.345, 9.932], [9.189, 6.308, 9.652], [3.718, 9.389, 3.537], [8.374, 3.232, 10.448], [1.285, 7.308, 10.317], [5.377, 6.91, 3.331], [1.244, 9.658, 5.032], [6.496, 3.518, 4.444], [8.493, 3.964, 7.87], [0.914, 5.534, 4.267], [9.331, 10.031, 6.817], [7.097, 8.078, 8.957], [0.177, 5.382, 7.265], [7.572, 5.953, 4.215], [10.146, 1.845, 8.48], [0.526, 4.315, 9.575], [8.146, 8.136, 3.186], [7.141, 6.614, 1.059], [8.742, 8.831, 0.631], [9.92, 7.524, 5.451], [9.089, 2.397, 4.867], [4.695, 4.135, 6.823], [7.168, 0.55, 4.747]], "O": [[5.787, 6.523, 6.974], [1.24, 3.387, 2.764], [6.048, 4.306, 1.653], [4.531, 8.374, 1.127], [3.855, 0.345, 1.268], [6.48, 4.907, 9.448], [3.735, 9.814, 6.209], [0.212, 9.809, 9.293], [4.62, 6.002, 0.023], [2.785, 9.448, 9.794], [8.148, 0.193, 9.176], [5.189, 1.622, 6.001], [4.641, 2.547, 0.117], [2.114, 2.205, 0.433], [3.052, 4.14, 9.182], [3.821, 7.651, 8.148], [8.269, 6.456, 7.198], [3.287, 4.233, 1.449], [7.814, 1.807, 2.496], [9.266, 4.713, 5.394]], "Si": [[9.617, 0.233, 8.472], [0.167, 8.92, 6.24], [10.403, 5.886, 5.623], [7.577, 10.013, 6.125], [9.156, 5.499, 8.133], [8.341, 7.503, 4.748], [2.495, 6.211, 4.144], [5.977, 1.814, 4.511], [7.023, 6.905, 2.749], [8.119, 7.522, 10.365], [9.253, 8.998, 2.173], [8.732, 2.837, 1.596], [2.884, 9.117, 5.002], [0.759, 10.03, 3.395], [3.204, 3.333, 0.118], [7.442, 3.567, 9.092], [1.398, 8.707, 9.264], [8.552, 1.131, 3.851], [8.255, 3.975, 4.275], [10.04, 2.815, 9.896], [5.174, 1.49, 9.492], [6.062, 5.451, 0.507], [1.206, 2.06, 1.799], [4.162, 7.906, 2.641], [1.54, 4.512, 8.095], [3.548, 0.485, 2.83], [0.205, 5.883, 10.374], [5.1, 2.638, 7.378], [6.819, 9.77, 8.982], [1.309, 7.311, 1.642], [4.128, 9.642, 0.215], [3.076, 4.29, 6.175], [7.077, 7.497, 7.334], [4.754, 0.247, 7.0], [2.634, 7.338, 7.076], [0.247, 4.691, 2.847]], "Zr": [[10.031, 2.982, 6.639], [4.487, 5.766, 8.537], [4.558, 3.747, 2.828], [5.695, 5.571, 5.145]]}}, "run_times": ["melt and quench on the learned potential PET-MAD-S 1.6 (with VASP's single points, to correct its pressure), 6 runs (100 to 102 atoms): 6,198 to 8,900 s each on 4 vCPUs (AMD EPYC).", "r²SCAN+rVV10 relaxation in VASP, 6 runs (100 to 102 atoms): 254 to 564 s each on 16 vCPUs (AMD EPYC).", "r²SCAN response to a field in VASP, 4 runs (100 atoms): 1,291 to 2,004 s each on 16 vCPUs (AMD EPYC).", "r²SCAN+rVV10 force constants in VASP, 4 runs (100 atoms): 477 to 931 s each on 16 vCPUs (AMD EPYC).", "r²SCAN+rVV10 elastic constants in VASP, 6 runs (100 to 102 atoms): 573 to 1,103 s each on 16 vCPUs (AMD EPYC, Intel Xeon).", "HSE06 levels in VASP, 4 runs (100 atoms): 105 to 241 s each on 16 vCPUs (AMD EPYC, Intel Xeon).", "r²SCAN optical spectrum in VASP, 4 runs (100 atoms): 412 to 751 s each on 16 vCPUs (AMD EPYC, Intel Xeon)."]}